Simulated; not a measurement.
{"formula": "K2Be2SnF8", "space_group": "R-3m", "property": "orbital make-up of the electronic states", "method": {"name": "r²SCAN, with Löwdin's projections of the states", "program": "our DFT code", "known_error": "In our tests on 61 crystals, our DFT code and VASP agreed within 0.05 eV on a centre and 1 point on a share nine times in ten, but another choice of orbitals often changes a share by 10 to 60% of itself, and typically moves a centre by 0.1 eV, or by 0.3 for an early metal's d and 0.7 for a metal's p."}, "notes": ["Our DFT code projects the states on free atoms' orbitals, made orthogonal by Löwdin's method, and our own script averages over energy, so counts and shares are approximate.", "A shell's centre is the mean energy of the middle 80% of its filled states, over all its element's atoms, and its marks are the means around their 10% and 90% points. Its count includes its share of the bonds, so a formally empty shell has one too.", "What a shell has below the lowest energy that is counted, as in the 2s bands of N, O and F, is left out, so its count can be short.", "Energies are from the valence-band top, and states are counted down to −12 eV, or −17 for K 3p and Sn 5s. A shell may have gaps between its marks, so its centre is a mean and needn't be a level. Weight in a distant band can pull a mark far out, and the centre too.", "The shares of the highest filled and the lowest empty state are means over any states that are degenerate with them. Those within 0.3 eV can differ, since a flatter band nearby can outweigh that state.", "The rest of the states lies in shells that aren't named, such as most elements' outer s, or in no orbital, as between the atoms. Most metals' empty p shells aren't projected on, so their neighbours' counts and shares take in part of that weight.", "These states are calculated without spin–orbit coupling, which would split Sn 5p.", "The remaining notes are on the crystal's structure and ground state.", "The gap of a halide in r²SCAN is typically 25 to 35% too narrow, by our tests."], "structure": {"cell": {"a": 5.384, "c": 20.339}, "sites": [["K", "6c", 0, 0, 0.2018], ["Be", "6c", 0, 0, 0.401], ["Sn", "3a", 0, 0, 0], ["F", "6c", 0, 0, 0.3259], ["F", "18h", 0.1574, 0.8426, 0.5733]], "relaxed_in": "r²SCAN", "starting_structure": "a calculated one, made by putting other elements into a structure from the Materials Project or the Crystallography Open Database and relaxing it with the learned potential PET-OMat"}, "values": {"filled_shells": {"K 3p": {"electrons_per_atom": 6.0, "centre_eV": -10.87, "lower_mark_eV": -11.1, "upper_mark_eV": -10.7}, "Sn 5s": {"electrons_per_atom": 1.8, "centre_eV": -2.79, "lower_mark_eV": -5.9, "upper_mark_eV": 0.0}, "Sn 5p": {"electrons_per_atom": 0.6, "centre_eV": -3.79, "lower_mark_eV": -5.1, "upper_mark_eV": -2.8}, "F 2p": {"electrons_per_atom": 5.7, "centre_eV": -3.13, "lower_mark_eV": -4.7, "upper_mark_eV": -2.0}}, "shares_within_0.3_eV_of_the_valence_band_top_percent": {"F 2p": 50, "Sn 5s": 46, "the rest": 3}, "shares_within_0.3_eV_of_the_conduction_band_bottom_percent": {"Sn 5p": 79, "F 2p": 10, "the rest": 11}, "shares_of_the_highest_filled_state_percent": {"F 2p": 50, "Sn 5s": 47, "the rest": 3}, "shares_of_the_lowest_empty_state_percent": {"Sn 5p": 79, "F 2p": 8, "the rest": 12}}, "ground_state": {"method": "r²SCAN", "program": "our DFT code", "energy_above_hull_meV_per_atom": 19, "magnetic_order": "none"}, "notes_on_the_results": {"notes": ["The highest energy at which K 3p holds most of the states is −10.66 eV, and the next band begins 4.40 eV above that."]}, "run_times": {"this_property": ["Our DFT code, r²SCAN single point with density of states (13 atoms, 6×6×6 k-mesh, 12×12×12 k-mesh for the density of states): 23 s on 16 vCPUs (Intel Xeon)."]}}